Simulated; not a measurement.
{"formula": "Mo2O5", "space_group": "I-4", "property": "magnetic ground state among collinear orders", "method": {"name": "r²SCAN+U (U = 2.7 eV on Mo)", "program": "dft", "known_error": "On oxides and halides with a U in our tests, it told rightly whether a magnet has a net moment or is an antiferromagnet in 158 of 184, missed measured ordered moments by 0.3 μB on average, and gave an order to 10 of 11 that really have none. Its competing phases and elements may have used any of our builds. Put on one zero, their energies agreed within 0.13 meV per atom in nine of ten, but about one magnetic run in fifty ended in another state."}, "notes": ["The moments are spins alone, and a site's is that within a sphere whose radius is about 0.4 of its atom's shortest bond. That holds only a third to three quarters of a 4d or 5d ion's spin.", "A label such as Mo1 counts that element's sites, in the structure's order."], "caution": "Some of these results are doubtful; see the notes after them.", "values": {"magnetic_order": "ferrimagnetic", "kind_of_order_is_decided_in_this_method": false, "net_moment_μB_per_formula_unit": 0.4, "magnetisation_T": 0.049, "site_moments_μB": {"Mo1": 1.1, "Mo3": -0.35, "Mo4": 0.39, "O1": -0.2, "O7": -0.04}, "list_of_orders_from_another_structure_or_filling": [{"order": "spins opposed in half of the Mo3–Mo4 pairs at 3.29 Å, none at 3.76 Å, half of the Mo1–Mo3 pairs at 3.78 Å and none of the Mo3–Mo4 pairs at 3.78 Å", "energy_meV_per_magnetic_atom": -43}, {"order": "spins opposed in none of the Mo3–Mo4 pairs at 3.29 Å, none at 3.76 Å, all of the Mo1–Mo3 pairs at 3.78 Å and none of the Mo3–Mo4 pairs at 3.78 Å (0.5 to 0.8 μB on Mo)", "energy_meV_per_magnetic_atom": -24}, {"order": "spins opposed in none of the Mo3–Mo4 pairs at 3.29 Å, half at 3.76 Å, half of the Mo1–Mo3 pairs at 3.78 Å and half of the Mo3–Mo4 pairs at 3.78 Å", "energy_meV_per_magnetic_atom": -8.8}, {"order": "parallel spins (0.6 μB on Mo)", "energy_meV_per_magnetic_atom": 0}, {"order": "the ground state's order (spins opposed in all of the Mo3–Mo4 pairs at 3.29 Å, all at 3.76 Å, all of the Mo1–Mo3 pairs at 3.78 Å and all of the Mo3–Mo4 pairs at 3.78 Å)", "energy_meV_per_magnetic_atom": 282}]}, "structure": {"cell": {"a": 15.619, "c": 3.875}, "sites": [["Mo", "2a", 0, 0, 0], ["Mo", "2c", 0, 0.5, 0.25], ["Mo", "8g", 0.0854, 0.2273, -0.0014], ["Mo", "8g", 0.1374, 0.6818, 0.9986], ["O", "2b", 0, 0, 0.5], ["O", "8g", 0.0207, 0.7215, -0.0011], ["O", "8g", 0.0563, 0.1193, 0.0004], ["O", "8g", 0.0593, 0.4259, 0.4979], ["O", "8g", 0.108, 0.2538, 0.4994], ["O", "8g", 0.1545, 0.654, 0.5006], ["O", "8g", 0.1812, 0.7836, 1.002]], "relaxed_in": "r²SCAN+U (U = 2.7 eV on Mo)", "starting_structure": "a calculated one from the Open Quantum Materials Database"}, "ground_state": {"method": "r²SCAN+U", "program": "dft", "energy_above_hull_meV_per_atom": 56}, "notes_on_the_results": {"notes": ["By their coarse meshes of k-points, the list's energies can be several meV off.", "The runs in the list of orders had another structure, spin state or filling of the orbitals than the ground state, so their energies don't measure the coupling of its spins.", "Another structure of this formula, one from the Materials Project in space group Pmmn, lies 6 meV per atom below the crystal.", "The magnetic order is undecided, since the runs disagree on how the lowest states rank. The values are for one of them. The pairs that O bridges at over 140° are Mo–O–Mo at 3.76 to 3.90 Å (170 to 176°), all opposed; and Mo–O–Mo at 3.88 Å (149 to 180°), all parallel.", "This is the lowest state found from 22 collinear starts. The list's distances and energies, per magnetic atom, are from rougher runs with fewer k-points, on the structure relaxed from parallel spins. The lowest of them had no final run. The list leaves out further states, from +38 up. The atoms that count as magnetic here are 1/10 of the Mo.", "The list's differences are far larger than the final runs', so its states probably have other fillings of the orbitals, and those differences aren't couplings of the spins.", "The electrons with a U may settle in several states, and this is the lowest that a search found in this cell.", "It is a half-metal, with its gap in the minority spin.", "A U works against bonds between atoms of Mo or W, and favours moments in their place. In our tests the U stretched the Mo–Mo pairs of four halides 0.6 to 0.7 Å beyond their measured lengths, which r²SCAN alone missed by 0.2 to 0.3. It stretched two other crystals' by 0.2, and left several as they were. In this crystal, atoms of Mo or W have moments, and their polyhedra share edges or faces. Not all such neighbours really bond. But if these do, their moments, their couplings and the gap may be false, and a form with shorter bonds may be more stable. An oxide may also seem much more stable than it is: of 36 with such moments, the U lowered the energy above the hull in 28, and by over 100 meV per atom in 11.", "The crystal comes out as a metal with its U, which suits insulators: a U favours moments, and an order of charges or orbitals that would open a gap can be missed."]}}